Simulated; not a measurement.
{"formula": "ScNbCo2Bi2", "space_group": "Pmn2_1", "property": "Seebeck coefficient against doping and temperature", "of": {"carriers": "holes"}, "method": {"name": "Boltzmann equation at a constant relaxation time, on r²SCAN's bands with spin–orbit coupling", "program": "The DFT code and BoltzTraP2 26.3.1", "known_error": "In our tests on 18 doped crystals with gaps under 1 eV in r²SCAN, it missed 76 measured coefficients by 24 μV/K in the median, and nine in ten by under 100. Our checks add no k-points between the lines that a note describes, so a value can occasionally be off by several times what they show, above all where many bands cross near an edge, as in a supercell."}, "notes": ["In an intermetallic compound of a transition metal, HSE06 can make the gap far too wide.", "Each mass is that of one parabolic band with as many holes and the same conductivity or Seebeck coefficient. Those are of the holes alone, and count the undoped crystal's own among them.", "While one sign of carrier conducts, the coefficient depends on how the relaxation time changes with energy, and not on its length. The second set of values has scattering in proportion to the density of states, which in doped crystals missed measurements by more, nearly always falling short, and sometimes had the wrong sign.", "Doping only moves the Fermi level in the static crystal's bands, which is crude at 10²¹ per cm³. Phonon drag and polarons are left out, and whether the crystal can be so doped or so heated isn't calculated.", "The remaining notes are on the crystal's structure and ground state.", "r²SCAN puts the magnetic metals Cr, Fe and Co too low in energy beside many of their compounds, so one that has been made can seem unstable, most of all where that element is among its competing phases."], "caution": "Some of these results are doubtful; see the notes after them.", "structure": {"cell": {"a": 4.323, "b": 8.624, "c": 6.109}, "sites": [["Sc", "2a", 0, 0.1251, 0], ["Nb", "2a", 0, 0.6251, 0.0271], ["Co", "2a", 0, 0.3864, 0.2817], ["Co", "2a", 0, 0.8574, 0.2451], ["Bi", "2a", 0, 0.1213, 0.5], ["Bi", "2a", 0, 0.6283, 0.5297]], "relaxed_in": "r²SCAN", "starting_structure": "a calculated one from the Open Quantum Materials Database"}, "values": {"net_doping_per_cm3": [1e+18, 1e+19, 1e+20, 1e+21], "seebeck_coefficient_microvolt_per_K": {"300 K": [551, 353, 162, 58], "600 K": [643, 455, 264, 129], "900 K": [51, 446, 349, 186]}, "seebeck_coefficient_with_scattering_by_density_of_states_microvolt_per_K": {"300 K": [516, 319, 128, -29], "600 K": [584, 389, 193, 17], "900 K": [250, 407, 252, 70]}, "seebeck_coefficient_by_axis_microvolt_per_K": {"a": {"300 K": [554, 356, 164, 52], "600 K": [646, 453, 261, 120], "900 K": [269, 483, 340, 173]}, "b": {"300 K": [null, null, null, 173], "600 K": [747, 646, 459, 273], "900 K": [-322, 370, 503, 306]}, "c": {"300 K": [545, 347, 154, 55], "600 K": [625, 443, 251, 118], "900 K": [-156, 369, 337, 179]}}, "conductivity_over_relaxation_time_1e18_per_ohm_m_s": {"300 K": [0.026, 0.26, 2.4, 13], "600 K": [0.018, 0.18, 1.7, 11], "900 K": [0.072, 0.14, 1.2, 9.5]}, "conductivity_over_relaxation_time_by_axis_1e18_per_ohm_m_s": {"a": {"300 K": [0.055, 0.55, 5.2, 27], "600 K": [0.039, 0.38, 3.6, 24], "900 K": [0.12, 0.28, 2.5, 19]}, "b": {"300 K": [null, null, null, 1.6], "600 K": [0.0014, 0.013, 0.14, 2.2], "900 K": [0.028, 0.03, 0.22, 2.6]}, "c": {"300 K": [0.022, 0.22, 2.0, 8.8], "600 K": [0.014, 0.14, 1.3, 8.0], "900 K": [0.071, 0.11, 0.87, 6.6]}}, "undoped_seebeck_coefficient_microvolt_per_K": {"600 K": 43, "900 K": -55}, "undoped_seebeck_coefficient_with_scattering_by_density_of_states_microvolt_per_K": {"600 K": 403, "900 K": 178}, "undoped_seebeck_coefficient_by_axis_microvolt_per_K": {"a": {"600 K": 365, "900 K": 182}, "b": {"600 K": -730, "900 K": -399}, "c": {"600 K": -192, "900 K": -255}}, "undoped_conductivity_over_relaxation_time_1e18_per_ohm_m_s": {"600 K": 0.0026, "900 K": 0.071}, "undoped_conductivity_over_relaxation_time_by_axis_1e18_per_ohm_m_s": {"a": {"600 K": 0.0042, "900 K": 0.11}, "b": {"600 K": 0.00095, "900 K": 0.031}, "c": {"600 K": 0.0027, "900 K": 0.075}}, "undoped_carriers_of_each_sign_per_cm3": {"600 K": 8e+16, "900 K": 2.8e+18}, "fermi_level_below_the_valence_band_top_eV": {"300 K": [-0.11, -0.05, 0.03, 0.16], "600 K": [-0.28, -0.16, -0.03, 0.13], "900 K": [-0.39, -0.3, -0.13, 0.08]}, "conductivity_mass_in_electron_masses": {"300 K": [1.1, 1.1, 1.2, 2.2], "600 K": [1.6, 1.6, 1.7, 2.5], "900 K": [2.3, 2.3, 2.4, 3.0]}, "seebeck_mass_in_electron_masses": {"300 K": [1.6, 1.6, 1.5, 2.0], "600 K": [1.7, 1.7, 1.8, 2.5], "900 K": [2.3, 2.3, 2.3, 2.8]}, "highest_power_factor_over_relaxation_time_1e10_W_per_m_K2_s": {"300 K": 6.3, "600 K": 19, "900 K": 33}, "doping_at_that_power_factor_per_cm3": {"300 K": 9e+19, "600 K": 1e+21, "900 K": 1e+21}, "seebeck_coefficient_at_that_power_factor_microvolt_per_K": {"300 K": 171, "600 K": 129, "900 K": 186}, "gap_of_these_bands_eV": 0.85}, "ground_state": {"method": "r²SCAN", "program": "dft", "energy_above_hull_meV_per_atom": 57, "magnetic_order": "none"}, "notes_on_the_results": {"notes": ["The undoped crystal's own electrons and holes change the coefficient by 10 μV/K or more up to 10¹⁹ per cm³ at 900 K, and the second set's often at heavier doping and lower temperature too. Those values hang on the gap, and on giving electrons and holes the same relaxation time. HSE06 gives these bands a gap of 1.01 eV.", "The bands have a gap of 0.85 eV, against a gap of 0.86 eV without spin–orbit coupling.", "Within 0.3 eV of their top, the valence bands have maxima at Γ (one valley), at the zone-boundary point k = (0, 0, 0.5) (one valley, shared by 3 bands of one spin, 0.19 eV lower), at Γ (one valley, 0.20 eV lower), at a point near k = (0, 0.5, 0.2) (2 valleys, in one spin–orbit branch, 0.23 eV lower) and further off at other points. Here k is in the reciprocal axes of the conventional cell. Valleys with a barrier of under 15 meV between them count as one. Where the coupling parts the spins, a valley that is named for a point may lie beside it. Where two bands cross, the interpolation can make the crossing look like a valley.", "The sums count the calculated bands' states within 1.2 eV of the band edges, with BoltzTraP2's limit on the Fermi function's argument (fd._FD_XMAX) set to 60. For the second set, our script finds the mean squared velocity at each energy in bins of 0.005 meV, on up to eight randomly shifted k-meshes.", "BoltzTraP2 interpolated the bands from 495 k-points that symmetry leaves distinct, and misses further points near the edges by about 2 meV. The crystal's lattice planes lie up to 8.6 Å apart, so each k-point near a band edge was put on a line of 12 across the zone, at right angles to those planes. As a check, the sums were repeated with lines of half as many, and with a Fourier series that is smoother from one line to the next, each time with other random shifts. That changes the given tables of Seebeck coefficients and conductivities by 4% or less, with a coefficient's size taken as at least 86 μV/K and at most 500. Any that it changes by over 5%, or doesn't give, is null, as is an axis's coefficient wherever its conductivity is. So is any mass or power factor that rests on one, or itself changes by over 10%, or whose best doping isn't settled.", "The undoped values hang on the gap, and the coefficient above all on the assumption that electrons and holes have the same relaxation time. At 900 K the two sets disagree even in its sign, so the bands alone don't settle it. At 600 K they hold only for a perfect crystal, since a real one's defects can outnumber so few carriers. At 300 K so few carriers cross the gap that they aren't given.", "The values without an axis are for grains of all orientations side by side. It can conduct under 5% as well along b as it does at best, so the coefficient there is of little use, and a few carriers of the other sign can set it.", "The highest power factor is sought among the dopings of 10¹⁷ to 10²¹ per cm³ that give the coefficient the carriers' own sign, and leave the Fermi level within 0.5 eV of the gap. At 600 and 900 K it is still rising at one of those limits.", "The remaining notes are on the crystal's structure and ground state.", "Spin–orbit coupling narrows the gap in r²SCAN little, if at all. In our tests on such compounds of Pb, Bi or Po, that gap was typically 20 to 30% narrower than HSE06's, which may itself be too wide."]}, "run_times": {"this_property": ["r²SCAN+SOC single point with band energies, 3 runs (12 atoms, 90 k-points): from 50 s (bands at 129 k-points) to 81 s (bands at 76 k-points) on 16 vCPUs, summing to 3.3 min.", "r²SCAN+SOC single point with band energies, 2 runs (12 atoms, 90 k-points, bands at 145 k-points): 2.0 to 3.0 min each on 16 vCPUs (Intel Xeon).", "BoltzTraP2, band interpolation and Boltzmann transport, 3 runs (12 atoms, 40 bands): from 48 s to 63 s (both of those: 495 irreducible k-points) on 4 vCPUs (Intel Xeon), summing to 2.9 min.", "BoltzTraP2, band interpolation and search for valleys (12 atoms, 40 bands, 211 irreducible k-points): 4 s on 4 vCPUs (AMD EPYC).", "Together these used 2.4 vCPU-hours."]}}